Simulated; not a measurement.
{"material": "amorphous SiO₂/largely crystalline HfO₂ with an oxide layer of 50% Ge and 50% Ho", "family": "dipole layers between amorphous silica and largely crystalline hafnia", "design": {"dopant": "Ho", "codopant": "Ge", "share": 50}, "added_cations_1e14_per_cm2": {"Ge": 3.63, "Ho": 3.63}, "method": "Learned potentials made this structure. NEP89 quenched the two films, and PET-MAD relaxed them, and then, with every mass set to 25 u, melted the middle of the stack at 5000 K, held it at 3200 K for 4.5 ps, cooled it to 1400 K in 9 ps and then to 100 K, and relaxed it. r²SCAN in our DFT code at 500 eV (PAW, Γ point, dipole correction) then relaxed it for up to 12 steps, towards 0.12 eV/Å. Atoms tagged 0 stayed where the potentials put them, and those tagged 2 moved as one body. The undoped stacks' and crystalline oxides' values were calculated beforehand in our DFT code, with the same PAW files. A threshold shift is the vacuum step of a blank, which is the same stack with a layer of HfO₂, less this stack's. The learned potential is poor for open 4f shells, so it melted Y in place of Ho, and only the DFT relaxation tells the two apart. There Ho is trivalent, with its 4f electrons held in the core, so their levels are left out of the gap.", "check_against_measurements": "This method missed its check: for six elements, differences between mean shifts were 0.32 V off, where 0.25 was allowed and predicting no change gives 0.44. That supports a large change's direction, and not its size. The other quantities are unchecked. No measured shift was compared for Ge. No measured shift was compared for Ho.", "limits": "There is no silicon channel, gate metal or fixed charge, and the layer was put at the interface by hand. The potentials have no explicit long-range electrostatics. PET-MAD's energies favour large dipoles more than r²SCAN's do, so it probably exaggerates differences between layers. The slab's free faces can set its gap. The melt's height is fixed by an assumed volume for each oxide, which the added thickness mostly repeats.", "note": "This is one small glass. Its step scatters from glass to glass by 0.6 to 1.2 V, depending on the layer, so only the mean of many is a prediction. A state's shares are as our DFT code divides it among the atoms, and another division would give other shares.", "caution": "Some of these results are doubtful; see the notes after them.", "zero_of_the_shifts": "The blank only adds HfO₂ to HfO₂, which should shift nothing, yet its vacuum step lies 0.26 ± 0.05 V from that of the stack with no layer, for an unknown cause. So the zero of these shifts is unsure by about that much, and those from the blank were mostly more negative than the measured ones. This layer's mean shift is negative from the blank and positive from the stack with no layer, so the calculation doesn't show which way it moves a threshold.", "threshold_shift_of_all_cells_V": {"mean": -0.225, "standard_error": 0.069, "cells": 126, "mean_from_the_stack_with_no_layer": 0.033}, "r2SCAN": {"vacuum_step_hafnia_less_silica_eV": -1.608, "slab_gap_eV": 4.032, "highest_filled_state_shares": {"O": 0.94, "Si": 0.0, "Hf": 0.05, "Ge": 0.01, "Ho": 0.0}, "lowest_empty_state_shares": {"O": 0.44, "Si": 0.0, "Hf": 0.56, "Ge": 0.0, "Ho": 0.0}, "threshold_shift_V": -0.233, "largest_force_left_eV_per_angstrom": 0.118, "dopants": {"Ge": {"effective_coordination_number": 4.02, "oxygen_bond_angstrom": 1.76, "share_of_its_oxygens_on_Si": 0.38, "share_of_its_oxygens_on_Hf": 0.38}, "Ho": {"effective_coordination_number": 4.98, "oxygen_bond_angstrom": 2.224, "share_of_its_oxygens_on_Si": 0.44, "share_of_its_oxygens_on_Hf": 0.44}}, "Si_O_Si_bridges": 40, "oxygens_on_one_Si": 16, "O_O_bonds": 0}, "structure_from_the_learned_potentials": {"cell_angstrom": [10.5, 10.5, 29.0], "elements": "O Si O Si O O Si Si O Si O Si O O O O Si O O O O Si Si O O O Si O O O O O Si O O O O Si O O O O Si O O Si Si Si O O O Si O O Si O O O O O O Si Si O O O O O Si Si Si Si O Hf O O Hf O O O Hf Hf O O O Hf O Hf O Hf O O Hf O O O O Hf O O O O O Hf Hf O O Hf Hf O O Hf Hf O Hf O O Hf O O O O O O O O Hf O Hf O Hf O O O O O O Hf O O O Hf Hf Hf O O Ge Ge O O O Ho O O O Ho O O O Ho O Ho Ge O O Ge", "tags": "0011100001111100010101111001100101010111011010111111001101100000000000111122222221121211112122221211111121212222222221211112222111221212111121111111111111111111111111", "positions_angstrom": [[10.264, 2.8, 5.378], [2.263, 7.018, 6.922], [5.397, 5.319, 12.297], [6.724, 0.756, 12.284], [4.2, 1.15, 10.057], [3.798, 2.827, 8.167], [10.419, 5.594, 7.417], [8.931, 3.667, 5.886], [3.517, 6.931, 5.919], [4.384, 5.385, 13.569], [6.147, 2.249, 9.268], [4.566, 2.683, 9.545], [8.919, 3.964, 12.092], [0.998, 1.427, 15.538], [2.628, 7.058, 8.502], [5.298, 7.05, 7.743], [6.586, 6.3, 8.335], [2.282, 1.32, 13.132], [7.691, 7.498, 8.4], [8.811, 6.794, 10.73], [1.378, 5.684, 6.739], [0.906, 0.829, 12.391], [2.758, 9.445, 16.192], [9.135, 2.466, 9.876], [0.995, 0.189, 10.916], [4.754, 1.205, 6.225], [3.985, 2.627, 6.562], [6.457, 0.079, 10.829], [1.571, 8.751, 15.343], [5.816, 10.239, 8.196], [1.142, 0.468, 6.008], [2.159, 9.901, 17.675], [9.658, 3.0, 8.448], [4.056, 8.582, 16.546], [2.437, 2.69, 6.014], [3.128, 2.846, 15.169], [10.167, 6.987, 8.194], [8.763, 4.485, 13.672], [6.226, 5.717, 9.804], [6.304, 10.11, 13.34], [7.506, 3.908, 5.1], [1.662, 8.264, 10.502], [5.712, 0.664, 9.537], [3.308, 9.922, 7.318], [0.241, 2.328, 12.007], [5.055, 7.336, 6.155], [0.742, 9.457, 9.912], [9.08, 7.567, 9.3], [7.829, 3.429, 14.477], [8.243, 1.35, 12.144], [9.66, 9.0, 9.803], [4.945, 5.46, 10.756], [1.452, 8.335, 6.414], [1.031, 9.946, 8.414], [2.371, 6.861, 10.073], [4.294, 3.995, 10.408], [5.306, 8.948, 5.932], [3.884, 6.671, 10.68], [2.867, 5.004, 13.276], [5.923, 6.235, 5.29], [10.247, 4.506, 8.6], [1.723, 9.815, 6.992], [6.281, 4.722, 5.861], [6.855, 5.044, 7.35], [4.933, 3.802, 5.933], [8.547, 2.899, 7.269], [9.44, 5.187, 6.196], [0.447, 2.175, 7.862], [0.943, 2.064, 6.293], [4.836, 10.209, 6.89], [2.46, 1.474, 14.745], [9.187, 2.474, 11.485], [0.198, 6.789, 12.904], [5.094, 7.016, 16.144], [0.683, 6.297, 23.837], [0.678, 8.739, 23.898], [9.433, 2.351, 23.475], [2.429, 6.346, 21.878], [4.178, 6.296, 23.835], [2.43, 1.099, 21.894], [2.429, 7.592, 23.467], [2.477, 3.065, 19.934], [7.439, 4.666, 20.16], [9.429, 9.071, 22.085], [1.562, 6.489, 16.973], [5.932, 2.351, 23.476], [0.792, 10.15, 20.256], [5.949, 2.779, 19.92], [1.505, 5.602, 10.503], [2.385, 9.2, 19.505], [5.926, 6.35, 21.877], [9.391, 8.732, 18.987], [0.682, 4.934, 22.36], [2.43, 3.817, 22.078], [7.681, 8.739, 23.9], [0.68, 3.496, 23.894], [7.763, 10.314, 20.34], [9.43, 7.595, 23.468], [7.036, 9.548, 17.698], [6.785, 8.004, 15.496], [8.509, 8.611, 13.155], [6.553, 6.338, 17.446], [4.171, 9.744, 20.193], [8.068, 7.791, 17.554], [4.18, 10.186, 22.376], [0.516, 2.278, 19.489], [9.433, 6.347, 21.881], [9.304, 4.073, 19.247], [7.681, 10.187, 22.378], [5.932, 3.822, 22.081], [7.681, 1.054, 23.853], [2.431, 2.349, 23.476], [0.68, 10.186, 22.377], [9.434, 3.817, 22.076], [7.684, 4.933, 22.357], [0.684, 1.052, 23.853], [4.178, 8.737, 23.896], [10.11, 7.1, 19.931], [4.181, 1.051, 23.852], [2.317, 4.7, 18.949], [9.436, 7.949, 16.087], [0.233, 5.02, 20.285], [5.707, 3.734, 18.203], [5.931, 9.075, 22.088], [7.684, 3.496, 23.891], [5.931, 1.103, 21.894], [5.929, 7.593, 23.467], [4.119, 2.171, 20.245], [4.242, 3.408, 16.754], [5.806, 2.173, 15.86], [4.18, 4.933, 22.359], [2.429, 9.072, 22.085], [1.522, 7.42, 19.448], [9.431, 1.098, 21.895], [9.092, 6.134, 18.572], [7.678, 6.299, 23.831], [8.264, 2.247, 19.284], [9.521, 0.51, 19.621], [4.085, 7.1, 18.811], [0.027, 10.488, 13.381], [4.18, 3.494, 23.892], [0.714, 2.242, 17.382], [6.098, 9.646, 19.498], [5.839, 5.963, 19.393], [5.931, 1.073, 18.762], [4.494, 6.801, 14.302], [6.155, 2.926, 14.31], [7.367, 9.187, 14.37], [3.3, 0.239, 15.372], [5.173, 4.353, 14.643], [4.516, 4.725, 20.314], [10.23, 10.039, 15.42], [10.233, 4.603, 14.316], [8.073, 0.004, 15.31], [5.86, 2.077, 12.807], [7.364, 1.18, 17.135], [3.935, 5.379, 16.83], [6.772, 7.732, 19.583], [9.772, 0.745, 17.574], [1.034, 4.697, 12.316], [9.97, 3.718, 17.399], [0.499, 6.692, 15.232], [2.708, 6.172, 18.189], [2.725, 2.481, 17.832], [8.094, 5.95, 13.455], [9.041, 7.097, 12.461]]}, "structure_after_r2SCAN": {"cell_angstrom": [10.5, 10.5, 29.0], "elements": "O Si O Si O O Si Si O Si O Si O O O O Si O O O O Si Si O O O Si O O O O O Si O O O O Si O O O O Si O O Si Si Si O O O Si O O Si O O O O O O Si Si O O O O O Si Si Si Si O Hf O O Hf O O O Hf Hf O O O Hf O Hf O Hf O O Hf O O O O Hf O O O O O Hf Hf O O Hf Hf O O Hf Hf O Hf O O Hf O O O O O O O O Hf O Hf O Hf O O O O O O Hf O O O Hf Hf Hf O O Ge Ge O O O Ho O O O Ho O O O Ho O Ho Ge O O Ge", "tags": "0011100001111100010101111001100101010111011010111111001101100000000000111122222221121211112122221211111121212222222221211112222111221212111121111111111111111111111111", "positions_angstrom": [[10.264, 2.8, 5.378], [2.263, 7.018, 6.922], [5.469, 5.265, 12.263], [6.89, 0.704, 12.238], [4.259, 1.147, 10.068], [3.798, 2.827, 8.167], [10.419, 5.594, 7.417], [8.931, 3.667, 5.886], [3.517, 6.931, 5.919], [4.491, 5.256, 13.555], [6.174, 2.256, 9.225], [4.596, 2.674, 9.528], [9.111, 3.891, 12.077], [1.346, 1.216, 15.454], [2.628, 7.058, 8.502], [5.298, 7.05, 7.743], [6.586, 6.3, 8.335], [2.507, 1.176, 13.033], [7.691, 7.498, 8.4], [8.886, 6.717, 10.69], [1.378, 5.684, 6.739], [1.08, 0.729, 12.364], [3.057, 9.263, 16.12], [9.212, 2.418, 9.881], [1.083, 0.134, 10.875], [4.754, 1.205, 6.225], [3.985, 2.627, 6.562], [6.573, 0.083, 10.774], [1.849, 8.554, 15.311], [5.816, 10.239, 8.196], [1.142, 0.468, 6.008], [2.459, 9.752, 17.592], [9.658, 3.0, 8.448], [4.345, 8.404, 16.546], [2.437, 2.69, 6.014], [3.515, 2.607, 15.074], [10.167, 6.987, 8.194], [8.961, 4.413, 13.657], [6.236, 5.714, 9.797], [6.504, 10.065, 13.307], [7.506, 3.908, 5.1], [1.625, 8.184, 10.497], [5.762, 0.673, 9.527], [3.308, 9.922, 7.318], [0.404, 2.236, 12.01], [5.055, 7.336, 6.155], [0.751, 9.407, 9.896], [9.086, 7.554, 9.294], [8.032, 3.348, 14.448], [8.425, 1.257, 12.136], [9.66, 8.987, 9.805], [4.962, 5.442, 10.746], [1.452, 8.335, 6.414], [1.031, 9.946, 8.414], [2.382, 6.808, 10.066], [4.312, 3.979, 10.399], [5.306, 8.948, 5.932], [3.894, 6.649, 10.693], [2.98, 4.826, 13.298], [5.923, 6.235, 5.29], [10.247, 4.506, 8.6], [1.723, 9.815, 6.992], [6.281, 4.722, 5.861], [6.855, 5.044, 7.35], [4.933, 3.802, 5.933], [8.547, 2.899, 7.269], [9.44, 5.187, 6.196], [0.447, 2.175, 7.862], [0.943, 2.064, 6.293], [4.836, 10.209, 6.89], [2.786, 1.267, 14.636], [9.35, 2.395, 11.481], [0.362, 6.645, 12.833], [5.364, 6.856, 16.029], [1.037, 6.086, 23.698], [1.032, 8.528, 23.76], [9.787, 2.14, 23.337], [2.783, 6.136, 21.74], [4.533, 6.085, 23.697], [2.784, 0.888, 21.756], [2.783, 7.382, 23.329], [2.807, 2.784, 19.833], [7.772, 4.489, 20.032], [9.784, 8.86, 21.947], [1.85, 6.176, 16.873], [6.286, 2.14, 23.338], [1.141, 9.888, 20.125], [6.315, 2.61, 19.804], [1.576, 5.503, 10.466], [2.756, 8.936, 19.382], [6.281, 6.14, 21.739], [9.712, 8.537, 18.832], [1.036, 4.723, 22.222], [2.784, 3.606, 21.94], [8.035, 8.528, 23.762], [1.035, 3.285, 23.756], [8.111, 10.106, 20.208], [9.784, 7.384, 23.33], [7.371, 9.391, 17.565], [6.998, 7.887, 15.344], [8.681, 8.532, 13.005], [6.84, 6.175, 17.305], [4.511, 9.562, 20.07], [8.358, 7.609, 17.425], [4.534, 9.975, 22.238], [0.847, 2.01, 19.367], [9.787, 6.136, 21.743], [9.608, 3.884, 19.1], [8.036, 9.976, 22.24], [6.286, 3.611, 21.943], [8.036, 0.843, 23.715], [2.785, 2.138, 23.338], [1.034, 9.975, 22.239], [9.788, 3.606, 21.938], [8.038, 4.722, 22.219], [1.038, 0.841, 23.714], [4.532, 8.526, 23.758], [10.403, 6.89, 19.786], [4.536, 0.84, 23.713], [2.671, 4.477, 18.955], [9.719, 7.773, 15.946], [0.526, 4.818, 20.137], [6.066, 3.546, 18.08], [6.286, 8.864, 21.95], [8.038, 3.285, 23.753], [6.285, 0.892, 21.756], [6.284, 7.382, 23.329], [4.491, 1.982, 20.132], [4.548, 3.233, 16.702], [6.109, 2.028, 15.787], [4.534, 4.722, 22.221], [2.783, 8.861, 21.947], [1.807, 7.187, 19.3], [9.785, 0.887, 21.757], [9.383, 5.94, 18.426], [8.033, 6.088, 23.693], [8.587, 2.047, 19.158], [9.874, 0.264, 19.475], [4.332, 6.941, 18.799], [0.25, 10.352, 13.365], [4.534, 3.283, 23.754], [1.034, 2.025, 17.284], [6.434, 9.48, 19.364], [6.143, 5.792, 19.257], [6.267, 0.894, 18.637], [4.538, 6.68, 14.279], [6.367, 2.845, 14.259], [7.604, 9.105, 14.268], [3.61, -0.006, 15.214], [5.393, 4.282, 14.607], [4.908, 4.524, 20.191], [10.512, 9.858, 15.382], [10.434, 4.507, 14.285], [8.374, -0.14, 15.225], [6.046, 2.04, 12.744], [7.692, 1.024, 17.033], [4.264, 5.21, 16.845], [7.103, 7.557, 19.428], [10.072, 0.542, 17.434], [1.178, 4.569, 12.273], [10.293, 3.487, 17.274], [0.804, 6.538, 15.146], [2.984, 5.95, 18.139], [3.044, 2.29, 17.736], [8.268, 5.861, 13.43], [9.209, 6.987, 12.406]]}, "notes_on_the_results": {"known_limit": "Where our DFT code holds a lanthanide's 4f shell in the core, it uses pslibrary's PAW files with an added f projector. That projector was set by agreement with VASP, so a repeat in VASP isn't wholly independent. "}, "run_times": ["melt and quench of 2 cells with the learned potential PET-MAD, 64 runs (166 atoms): 2,345 to 5,804 s each on 4 vCPUs (AMD EPYC, Intel Xeon).", "r²SCAN relaxation in our DFT code, 127 runs (166 atoms): 104 to 1,293 s each on 16 vCPUs (AMD EPYC, Intel Xeon).", "HSE06 single point in our DFT code, 4 runs (166 atoms): 643 to 992 s each on 16 vCPUs (AMD EPYC)."]}